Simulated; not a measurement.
{"formula": "Al2O3", "space_group": "R-3c", "property": "the gap and the moments in a hybrid functional", "method": {"name": "a hybrid functional, starting from the crystal as relaxed in r²SCAN", "program": "dft", "settings": {"hybrid": "B3LYP"}, "run_in": "B3LYP", "as_run": ["The DFT code calculated the crystal as relaxed in r²SCAN, with no atom moved, in B3LYP, which has 20% exact exchange at every range, with parameters fitted to molecules."], "in_general": "Bands and any moments are made self-consistent in the hybrid from the ground state's magnetic order, with atoms held and without spin–orbit coupling. The less a crystal screens, the more exact exchange it needs. In our tests against 125 nonmagnetic solids' measured gaps, HSE06 was mostly nearer where PBE0 gave under 5 eV, which averaged 0.5 too wide. PBE0 was nearer above. Beyond 6.5 eV both fell short. The DFT code gives the levels and the moments, and our own scripts find the band edges among them."}, "notes": ["The DFT code calculated the crystal as relaxed in r²SCAN, with no atom moved, in B3LYP, which has 20% exact exchange at every range, with parameters fitted to molecules."], "values": {"band_gap_by_B3LYP_in_eV": 8.6}, "structure": {"cell": {"a": 4.759, "c": 12.995}, "sites": [["Al", "12c", 0, 0, 0.1481], ["O", "18e", 0.3064, 0, 0.25]], "relaxed_in": "r²SCAN", "starting_structure": "a measured one from the Crystallography Open Database"}, "notes_on_the_results": {"notes": ["Band gap (B3LYP): 8.60 eV, direct, at Γ. r²SCAN's own gap is 7.14 eV, and direct."]}, "run_times": {"this_calculation": ["B3LYP single point with band energies (10 atoms, 4×4×4 k-mesh, bands at 1 k-point): 16 s on 16 vCPUs (Intel Xeon)."]}}